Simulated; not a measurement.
{"material": "amorphous Sc₀.₆Sr₀.₄O₀.₇₉N₀.₃₄ on 4H-SiC", "family": "amorphous insulators on GaN and silicon carbide", "design": {"channel": "4H-SiC", "host": "Sc", "guest": "Sr", "share": 0.4, "nitrogen": 0.3}, "what": "one cell of amorphous Sc₀.₆Sr₀.₄O₀.₇₉N₀.₃₄", "formula": "Sc30Sr20N16O41", "method": "Quenched from the melt with the learned potential PET-MAD, which also gave the vibrations, and relaxed with its cell in r²SCAN (our DFT code). The gap with vibrations is from one snapshot, so its difference from the gap at rest is noisy. A gap is at Γ. It passes over one filled level for every 20 anions, and up to as many empty ones that are spread over fewer than ten atoms. The optical permittivity is from r²SCAN in VASP.", "check_against_measurements": {"summary": "Barriers for holes were compared with 18 photoemission values from three groups, mostly of simple oxides on GaN. A change of insulator within one group's values was 0.63 eV off, against 1.03 eV for predicting no change, but among the metal oxides alone it was hardly better than predicting no change. Barriers for electrons failed the same check (1.6 eV off, no better than no change), and oxynitrides, the interface's own dipole and the other properties are unchecked.", "properties": {"barrier for holes": {"bar": "missed, with an error in a change of 0.63 eV, where 0.5 was allowed and predicting no change gives 1.03", "least_change_taken_as_resolved": "0.65 eV"}}, "failed": {"barrier for electrons": "an error in a change of 1.63 eV, against a bar of 0.50 and 1.60 for predicting no change"}}, "known_limit": "Against 12 measured cases on GaN and SiC, ten of this method's conduction edges were within about 0.8 eV, as often high as low. MgO's was about 3 eV too low, and that of an oxide of Al and Ti 1.5 eV too high. So a change in the barrier for electrons between insulators was no better than predicting none.", "caveats": ["By our own rule, a cell is partly crystallised if its cations' strongest Bragg peak is over half a perfect crystal's. Glassy ones have 0.15 to 0.4 of it, and some lie between.", "The hybrid's gaps of these glasses can miss those of real films by about 2 eV either way. Silica's is 9.9 eV against a measured 8.9 (Afanas'ev and Stesmans, 2000), and MgO's barriers on GaN are 2.3 eV for holes and 0.1 for electrons, against a measured 1.2 and 2.8 (Supardan and colleagues, 2019)."], "quench_ps": 14.1, "partly_crystallised": false, "gap_ev": {"r2scan": 2.347, "hse06": 3.048, "dielectric_dependent_pbe0": 3.68, "dielectric_dependent_pbe0_with_vibrations": 3.736}, "cations": {"Sc": {"anions_around": 4.967, "median_bond_angstrom": 2.096}, "Sr": {"anions_around": 5.65, "median_bond_angstrom": 2.539}}, "largest_force_left_ev_angstrom": 0.046, "structure_from_learned_potential": {"lattice_angstrom": [[12.048, 0.0, 0.0], [0.0, 12.048, 0.0], [0.0, 0.0, 12.048]], "sites_fractional": [["O", 0.5958, 0.693, 0.4801], ["Sr", 0.4565, 0.577, 0.9305], ["Sr", 0.2956, 0.7949, 0.3829], ["O", 0.8363, 0.4305, 0.7814], ["Sc", 0.5523, 0.8882, 0.0209], ["Sc", 0.5721, 0.6047, 0.3386], ["Sc", 0.4749, 0.3845, 0.7278], ["Sc", 0.2414, 0.8402, 0.9988], ["Sc", 0.0626, 0.7586, 0.2032], ["Sc", 0.8565, 0.2696, 0.8177], ["N", 0.4142, 0.5963, 0.7175], ["O", 0.5402, 0.2586, 0.1251], ["O", 0.5976, 0.9457, 0.8645], ["Sr", 0.8927, 0.5579, 0.2833], ["O", 0.0882, 0.5718, 0.2291], ["O", 0.2873, 0.2033, 0.1858], ["O", 0.0089, 0.1497, 0.1586], ["Sc", 0.717, 0.5432, 0.8512], ["O", 0.9363, 0.7854, 0.596], ["Sr", 0.4074, 0.0357, 0.52], ["O", 0.8377, 0.5744, 0.9743], ["O", 0.6953, 0.5901, 0.2286], ["O", 0.7682, 0.1978, 0.2332], ["Sc", 0.6316, 0.118, 0.1652], ["Sr", 0.1663, 0.0185, 0.2165], ["N", 0.3101, 0.344, 0.6746], ["O", 0.8965, 0.882, 0.934], ["O", 0.4999, 0.0204, 0.0985], ["N", 0.6216, 0.0456, 0.59], ["N", 0.415, 0.7877, 0.0049], ["O", 0.1367, 0.5388, 0.6491], ["O", 0.812, 0.9473, 0.7204], ["Sc", 0.3664, 0.7014, 0.1449], ["Sr", 0.7408, 0.835, 0.5613], ["Sc", 0.6781, 0.0943, 0.4347], ["Sr", 0.9142, 0.0675, 0.3285], ["Sr", 0.7417, 0.3896, 0.5932], ["N", 0.7283, 0.1504, 0.7943], ["O", 0.334, 0.9873, 0.3402], ["Sc", 0.4046, 0.1221, 0.2832], ["O", 0.7758, 0.3311, 0.0023], ["Sc", 0.32, 0.184, 0.738], ["Sr", 0.1131, 0.3533, 0.7969], ["O", 0.2325, 0.8597, 0.5638], ["N", 0.8926, 0.7302, 0.1323], ["O", 0.0932, 0.7525, 0.3829], ["O", 0.0213, 0.0034, 0.4802], ["Sc", 0.156, 0.5604, 0.0776], ["Sc", 0.9449, 0.3004, 0.505], ["N", 0.5628, 0.0799, 0.3165], ["Sr", 0.696, 0.3794, 0.1997], ["Sc", 0.8571, 0.8987, 0.1057], ["Sc", 0.7609, 0.9977, 0.8852], ["N", 0.9462, 0.2187, 0.6733], ["O", 0.7066, 0.6143, 0.6976], ["Sc", 0.7335, 0.6749, 0.087], ["Sr", 0.1103, 0.542, 0.4323], ["O", 0.9714, 0.2633, 0.9361], ["Sc", 0.296, 0.5049, 0.6178], ["O", 0.0768, 0.4833, 0.9504], ["O", 0.2348, 0.1251, 0.603], ["Sc", 0.2302, 0.9379, 0.7082], ["Sr", 0.0954, 0.307, 0.2298], ["O", 0.9202, 0.3944, 0.1604], ["N", 0.5464, 0.4326, 0.5824], ["N", 0.0694, 0.9772, 0.7233], ["Sc", 0.4545, 0.3786, 0.4513], ["Sc", 0.7976, 0.1004, 0.6482], ["O", 0.5809, 0.4381, 0.8496], ["O", 0.2379, 0.8038, 0.1888], ["Sc", 0.0637, 0.8509, 0.5143], ["O", 0.7543, 0.952, 0.3974], ["N", 0.7728, 0.0583, 0.0461], ["Sr", 0.6117, 0.2606, 0.9369], ["Sc", 0.5594, 0.5986, 0.6201], ["Sc", 0.8662, 0.2015, 0.0931], ["Sr", 0.1739, 0.6469, 0.8156], ["Sc", 0.9552, 0.7082, 0.9697], ["Sc", 0.0657, 0.1036, 0.6028], ["Sc", 0.5638, 0.0717, 0.7439], ["O", 0.3945, 0.011, 0.7264], ["O", 0.4636, 0.7123, 0.2804], ["N", 0.0892, 0.2529, 0.4362], ["Sr", 0.926, 0.587, 0.6556], ["Sc", 0.9507, 0.861, 0.7542], ["O", 0.2115, 0.9967, 0.0244], ["N", 0.3261, 0.5446, 0.0887], ["Sc", 0.9194, 0.4271, 0.0001], ["N", 0.1172, 0.7171, 0.022], ["N", 0.9072, 0.4632, 0.4789], ["O", 0.5339, 0.4443, 0.3214], ["O", 0.6809, 0.8362, 0.1194], ["Sc", 0.2416, 0.2784, 0.5028], ["Sr", 0.3519, 0.1322, 0.0093], ["O", 0.9871, 0.7058, 0.8055], ["O", 0.7991, 0.2001, 0.494], ["O", 0.221, 0.1917, 0.8625], ["Sr", 0.5937, 0.8765, 0.2969], ["O", 0.6353, 0.6558, 0.9502], ["O", 0.387, 0.2227, 0.4245], ["Sr", 0.3881, 0.3837, 0.1946], ["Sr", 0.0628, 0.0796, 0.9245], ["Sr", 0.4477, 0.8106, 0.7904], ["O", 0.4804, 0.2182, 0.7875], ["O", 0.2547, 0.8276, 0.8272], ["O", 0.9927, 0.917, 0.2046], ["N", 0.2995, 0.4478, 0.4533]]}, "structure_after_r2scan": {"lattice_angstrom": [[12.319, 0.123, 0.391], [0.123, 11.779, 0.331], [0.391, 0.331, 11.833]], "sites_fractional": [["O", 0.5856, 0.7123, 0.4968], ["Sr", 0.4613, 0.5754, 0.9324], ["Sr", 0.2995, 0.7887, 0.386], ["O", 0.8267, 0.4414, 0.7693], ["Sc", 0.5437, 0.8998, 0.0326], ["Sc", 0.5657, 0.5932, 0.3684], ["Sc", 0.4668, 0.3928, 0.7231], ["Sc", 0.2492, 0.8379, 0.0035], ["Sc", 0.0624, 0.7556, 0.2018], ["Sc", 0.8506, 0.2754, 0.8188], ["N", 0.3967, 0.5737, 0.7218], ["O", 0.5386, 0.2585, 0.1389], ["O", 0.5963, 0.9565, 0.8716], ["Sr", 0.886, 0.5476, 0.2883], ["O", 0.0806, 0.5555, 0.2233], ["O", 0.2818, 0.201, 0.1823], ["O", 0.0025, 0.1543, 0.1564], ["Sc", 0.7106, 0.5304, 0.8699], ["O", 0.9306, 0.7905, 0.5978], ["Sr", 0.4323, 0.0385, 0.5034], ["O", 0.8383, 0.5883, 0.9649], ["O", 0.6962, 0.6032, 0.2608], ["O", 0.7543, 0.1964, 0.2431], ["Sc", 0.6351, 0.1166, 0.1678], ["Sr", 0.1677, 0.0171, 0.2274], ["N", 0.3269, 0.3347, 0.6435], ["O", 0.8987, 0.8855, 0.9339], ["O", 0.4874, 0.0393, 0.1002], ["N", 0.6293, 0.0725, 0.5857], ["N", 0.4261, 0.7876, 0.006], ["O", 0.1378, 0.528, 0.6484], ["O", 0.8107, 0.955, 0.7238], ["Sc", 0.376, 0.6908, 0.1523], ["Sr", 0.7388, 0.8376, 0.5806], ["Sc", 0.6885, 0.1018, 0.4159], ["Sr", 0.9204, 0.0594, 0.331], ["Sr", 0.7359, 0.3861, 0.5948], ["N", 0.7221, 0.1617, 0.7923], ["O", 0.332, 0.9844, 0.3389], ["Sc", 0.413, 0.1087, 0.2583], ["O", 0.77, 0.3444, 0.9827], ["Sc", 0.3229, 0.1778, 0.7259], ["Sr", 0.1108, 0.3536, 0.7909], ["O", 0.2227, 0.8266, 0.5765], ["N", 0.8901, 0.7256, 0.1392], ["O", 0.0952, 0.7472, 0.3813], ["O", 0.0489, 0.0029, 0.4628], ["Sc", 0.1606, 0.5613, 0.0714], ["Sc", 0.947, 0.3037, 0.5046], ["N", 0.5653, 0.0553, 0.3207], ["Sr", 0.677, 0.3977, 0.1786], ["Sc", 0.8583, 0.8977, 0.1069], ["Sc", 0.7566, 0.0049, 0.8878], ["N", 0.943, 0.2175, 0.6709], ["O", 0.6533, 0.6571, 0.752], ["Sc", 0.7325, 0.6697, 0.0996], ["Sr", 0.1116, 0.5329, 0.4235], ["O", 0.9664, 0.269, 0.9323], ["Sc", 0.2941, 0.5036, 0.6018], ["O", 0.0774, 0.485, 0.9521], ["O", 0.2381, 0.1153, 0.5954], ["Sc", 0.2331, 0.9378, 0.6947], ["Sr", 0.0921, 0.311, 0.2165], ["O", 0.9017, 0.3882, 0.1543], ["N", 0.5501, 0.4534, 0.5686], ["N", 0.0732, 0.9734, 0.7157], ["Sc", 0.4565, 0.3696, 0.459], ["Sc", 0.7972, 0.1098, 0.6419], ["O", 0.5794, 0.4345, 0.8302], ["O", 0.2428, 0.7897, 0.1877], ["Sc", 0.0673, 0.8432, 0.5149], ["O", 0.7636, 0.9498, 0.4021], ["N", 0.775, 0.0665, 0.048], ["Sr", 0.6032, 0.2628, 0.94], ["Sc", 0.5493, 0.6097, 0.6385], ["Sc", 0.8629, 0.2114, 0.0984], ["Sr", 0.185, 0.6611, 0.7982], ["Sc", 0.9605, 0.7108, 0.9703], ["Sc", 0.0711, 0.1038, 0.5913], ["Sc", 0.5642, 0.0862, 0.7443], ["O", 0.4057, 0.0142, 0.7139], ["O", 0.4658, 0.702, 0.2899], ["N", 0.0966, 0.2672, 0.4334], ["Sr", 0.9392, 0.5855, 0.6599], ["Sc", 0.9493, 0.8655, 0.7532], ["O", 0.2122, 0.9965, 0.0284], ["N", 0.3243, 0.543, 0.0893], ["Sc", 0.9189, 0.435, 0.9931], ["N", 0.1178, 0.7236, 0.0205], ["N", 0.9053, 0.4702, 0.4878], ["O", 0.5334, 0.4386, 0.3219], ["O", 0.6781, 0.8342, 0.1086], ["Sc", 0.2492, 0.2742, 0.4852], ["Sr", 0.3393, 0.1427, 0.9975], ["O", 0.9981, 0.7093, 0.8027], ["O", 0.8163, 0.1978, 0.4809], ["O", 0.2128, 0.1887, 0.8486], ["Sr", 0.6207, 0.8494, 0.3152], ["O", 0.63, 0.5646, 0.0242], ["O", 0.3932, 0.2224, 0.4016], ["Sr", 0.3808, 0.3811, 0.2146], ["Sr", 0.0597, 0.0716, 0.932], ["Sr", 0.4613, 0.8248, 0.7932], ["O", 0.4658, 0.2204, 0.8024], ["O", 0.27, 0.8368, 0.8279], ["O", 0.9943, 0.915, 0.1939], ["N", 0.3061, 0.4519, 0.4358]]}, "run_times": ["r²SCAN and HSE06 on the channel's crystal in our DFT code (8 atoms): 8 s on 16 vCPUs (Intel Xeon).", "melt, quench and vibrations of the glass with PET-MAD, 6 runs (107 atoms): 1,844 to 2,069 s each on 4 vCPUs (AMD EPYC).", "r²SCAN relaxation of the glass in our DFT code, 6 runs (107 atoms): 149 to 769 s each on 16 vCPUs (AMD EPYC, Intel Xeon).", "levels of the glass in our DFT code, once with HSE06 and twice with dielectric-dependent PBE0, 6 runs (107 atoms): 296 to 974 s each on 16 vCPUs (AMD EPYC, Intel Xeon).", "melt and quench of the insulator on the channel with PET-MAD, 10 runs (285 atoms): 711 to 4,258 s each on 16 vCPUs (AMD EPYC, Intel Xeon).", "r²SCAN relaxation of the stack in our DFT code, 10 runs (381 atoms): 263 to 419 s each on 16 vCPUs (AMD EPYC)."]}